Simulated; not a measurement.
{"formula": "CoI2", "space_group": "P-3m1", "property": "a magnetic insulator's quasiparticle gap, and each spin's band edges", "method": {"name": "spin-polarised G₀W₀, starting from the crystal as relaxed in r²SCAN+U+rVV10 (U = 2.3 eV on Co)", "program": "VASP 6.6.1; our DFT code", "settings": {"start": "HSE06"}, "as_run": ["G₀W₀ from HSE06, by VASP, on its structure and magnetic order from r²SCAN+U+rVV10, with the screening's full dependence on frequency and without spin–orbit coupling or phonons. The d orbitals of Co are filled as in the ground state, but neither HSE06 nor G₀W₀ has a U.", "The shifts are those of like states in self-consistent r²SCAN+U, at the edges' k-points and others near them in energy. That run has a U of 4 eV, starts from the collinear filling of the d orbitals, and tries no other."], "by_quantity": ["band gap, least direct gap: G₀W₀ from HSE06", "band gap: G₀W₀ from HSE06 with spin–orbit coupling"], "spin_orbit_shift_from": {"band gap": "r²SCAN+U"}, "in_general": "One step of many-body perturbation theory corrects each spin's band edges, in the ground state's magnetic order. Multiplets and phonons are left out, as is spin–orbit coupling unless named. Against 15 magnets' measured, mostly optical gaps, G₀W₀ from r²SCAN missed by 0.35 eV on average. From HSE06 it was near for Mn²⁺, and otherwise 0.8–1.8 eV too wide. In one more, nearly gapless in r²SCAN, both were far too narrow. VASP calculates every self-energy. Our own scripts extrapolate its results in mesh and basis, carry the basis's effect from state to state by a fit, interpolate between k-points, and add spin–orbit shifts from r²SCAN+U, or else PBEsol+U.", "caveats": ["In tests on several magnets, a second GW code with other pseudopotentials gave gaps up to 0.6 eV wider or narrower, which the stated numerical error doesn't cover."]}, "caution": "Some of these results are doubtful; see the notes after them.", "values": {"band_gap_by_G₀W₀_from_HSE06_in_eV": 3.59, "least_direct_gap_within_one_spin_by_G₀W₀_from_HSE06_in_eV": 3.59, "splitting_of_the_conduction_edge_between_the_spins_by_G₀W₀_from_HSE06_in_eV": 0, "splitting_of_the_valence_edge_between_the_spins_by_G₀W₀_from_HSE06_in_eV": 0, "edges_in_opposite_spins_by_G₀W₀_from_HSE06": false, "band_gap_of_the_HSE06_run_from_which_G₀W₀_starts_in_eV": 2.74, "margin_from_the_conduction_edge_up_to_the_lowest_empty_d_level_by_G₀W₀_from_HSE06_in_eV": 0, "band_gap_by_G₀W₀_from_HSE06_with_spin–orbit_coupling_in_eV": 3.26, "splitting_of_the_conduction_edge_between_the_spins_by_G₀W₀_from_HSE06_with_spin–orbit_coupling_in_eV": 0, "margin_from_the_conduction_edge_up_to_the_lowest_empty_d_level_by_G₀W₀_from_HSE06_with_spin–orbit_coupling_in_eV": 0}, "structure": {"cell": {"a": 4.039, "c": 6.642}, "sites": [["Co", "1a", 0, 0, 0], ["I", "2d", "1/3", "2/3", 0.2357]], "relaxed_in": "r²SCAN+U+rVV10 (U = 2.3 eV on Co)", "starting_structure": "a calculated one from the Materials Project"}, "notes_on_the_results": {"notes": ["G₀W₀ from HSE06, by VASP, on its structure and magnetic order from r²SCAN+U+rVV10, with the screening's full dependence on frequency and without spin–orbit coupling or phonons. The d orbitals of Co are filled as in the ground state, but neither HSE06 nor G₀W₀ has a U.", "Band gap by G₀W₀: 3.59 eV, direct. That is in the zone of the magnetic cell, which is twice as large as the crystal's primitive cell and folds its bands. Other k-points, in another valley or along a flat band, lie so near an edge in energy that whether the gap is direct is too close to tell.", "By their charge within the atoms' spheres, the states at the top are 43% I p and 10% Co d, and those at the bottom 72% Co d. In these runs HSE06's own gap is 2.74 eV. The electrons' permittivity ε∞, in the RPA on HSE06's orbitals, is 4.6 on the finest mesh, and 5.1 on the one before. The quasiparticles' weights Z are 0.81 at the top and 0.69 at the bottom.", "Convergence: meshes of 8 and 18 k-points, with the screening and the empty bands cut off at 100 eV, put the two edge states 3.93 eV apart. Extrapolating the mesh changes that by −0.01 eV, and extrapolating the basis by −0.34 eV. These steps are numerical, and only their sum is G₀W₀'s gap. The basis's effect was found by G₀W₀ from r²SCAN+U on a coarse mesh, with cutoffs of up to 320 eV, and carried to these states by a fit on their orbitals. The gap's numerical error is about ±0.13 eV, mostly from the basis.", "With spin–orbit coupling and the spins along c, the gap is 3.26 eV. The shifts are those of like states in self-consistent r²SCAN+U, at the edges' k-points and others near them in energy. That run has a U of 4 eV, starts from the collinear filling of the d orbitals, and tries no other."], "on_the_method": {"caveats": ["Its least direct gap is in the zone of its magnetic cell, which is larger than the crystal's primitive cell and folds its bands, so an indirect gap can appear direct.", "The gap's numerical error is about ±0.13 eV, mostly from the basis."], "uncertainty_of_the_calculation": {"band gap": "0.13 eV"}}}, "run_times": {"this_calculation": ["Our DFT code, r²SCAN+U+rVV10 single point with band energies (6 atoms, 225 k-points, bands at 3 k-points, spin-polarised): 38 s on 4 vCPUs (Intel Xeon)."]}}